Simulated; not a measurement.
{"formula": "MgZrIrIn", "space_group": "F-43m", "property": "point defect", "of": {"defect": "Ir vacancy"}, "method": {"name": "HSE06 supercell at one k-point, with the atoms held where r²SCAN left them after a search in PBEsol, and corrected for its size", "program": "VASP 6.6.1, with our DFT code for the band gap and the permittivities, and pydefect 0.10.1 for the correction"}, "notes": ["Charges from +3 to −1 were calculated, in a supercell of 52 atoms whose images lie 10.4 Å apart. There, at one mean-value k-point, away from Γ, VASP relaxed eleven defect structures with PBEsol, and then, with r²SCAN, the best at each charge that the defect held. A relaxation stops, often at its first step in the second functional, once it is predicted to gain under 4 meV more in the first or 8 meV in the second, and that gain is counted. One that runs out of steps may have up to 50 meV left. The size correction (after Kumagai and Oba) uses a static permittivity of 36.", "This method has missed carriers that trap themselves on low-spin Co in its oxides, so it may miss one on Ir here, and a level near a band edge may in truth be deeper.", "The remaining notes are on the crystal's structure and ground state.", "In an intermetallic compound, boride, carbide or silicide of a transition metal, the gap in r²SCAN can be too wide as well as too narrow."], "caution": "Some of these results are doubtful; see the notes after them.", "structure": {"cell": {"a": 6.596}, "sites": [["Mg", "4a", 0, 0, 0], ["Zr", "4c", 0.25, 0.25, 0.25], ["Ir", "4b", 0.5, 0.5, 0.5], ["In", "4d", 0.75, 0.75, 0.75]], "relaxed_in": "r²SCAN", "starting_structure": "a calculated one from the Open Quantum Materials Database"}, "values": {"host_band_gap_eV": 1.1, "stable_charges": null, "transition_levels": [{"charges": "+1/0", "above_valence_band_eV": null, "below_conduction_band_eV": null}, {"charges": "0/-1", "above_valence_band_eV": null, "below_conduction_band_eV": null}]}, "ground_state": {"method": "r²SCAN", "program": "our DFT code", "energy_above_hull_meV_per_atom": 28, "magnetic_order": "none"}, "notes_on_the_results": {"notes": ["VASP then ran HSE06 on four of the defect's structures and on the perfect cell, with the atoms held. Those are the states that were stable in r²SCAN or might become so, and the hybrid hasn't tested any other charge. The valence-band top is the perfect cell's highest level, moved by r²SCAN's step from its k-point to the true top, and the gap of 1.1 eV is HSE06's by our DFT code. These values leave out spin–orbit coupling, which narrows the ground state's gap by 0.02 eV.", "A carrier is widely spread in the hybrid. In so small a cell its exchange with itself and the size correction then make its level too deep, so that isn't settled.", "As the Fermi level rises through the gap, the defect's charge seems to go from +1 to 0, then −1. (+1/0) isn't settled, and came out 0.73 eV above the valence-band top and 0.37 eV below the conduction-band bottom. (0/−1) isn't settled, and came out 0.85 eV above the valence-band top and 0.25 eV below the conduction-band bottom.", "Counting from the valence-band top, the study from r²SCAN's energies, in the same gap, has (+1/0) at 0.79 eV; (0/−1) at 0.93 eV.", "At a charge of +1, its 4 nearest Zr (at first 2.86 Å away) move by under 0.05 Å on average, its 4 nearest In (at first 2.86 Å away) move about 0.1 Å inwards, and its 6 nearest Mg (at first 3.30 Å away) move about 0.05 Å outwards. At a charge of 0, with one unpaired electron, its 4 nearest Zr (at first 2.86 Å away) move about 0.05 Å inwards, its 4 nearest In (at first 2.86 Å away) move about 0.1 Å inwards, and its 6 nearest Mg (at first 3.30 Å away) move about 0.05 Å outwards. At a charge of −1, its 4 nearest Zr (at first 2.86 Å away) move about 0.05 Å inwards, its 4 nearest In (at first 2.86 Å away) move about 0.1 Å inwards, and its 6 nearest Mg (at first 3.30 Å away) move about 0.05 Å outwards.", "At a charge of 0 and −1 a carrier has a wide orbital, which in so small a cell gains up to 0.14 eV too much by exchange with itself, so it may be bound that much less."], "on_the_method": {"known_error": "This sort of defect wasn't checked systematically, but donors' levels deeper than 0.1 eV were 0.3 eV from measured ones on average, and anion vacancies' 0.5 eV."}}, "run_times": {"this_property": ["Our DFT code, r²SCAN single point (4 atoms, 5×5×5 k-mesh): 4 s on 4 vCPUs (AMD EPYC).", "Our DFT code, HSE06 single point with band energies (4 atoms, 6×6×6 k-mesh, bands at 2 k-points): 23 s on 16 vCPUs (AMD EPYC).", "Our DFT code, r²SCAN single point with band energies (4 atoms, 7×7×7 k-mesh, bands at 4 k-points): 3 s on 4 vCPUs (AMD EPYC).", "Our DFT code, r²SCAN DFPT Γ-point phonons, permittivity and Born charges with their ground state (4 atoms, 6×6×6 k-mesh, further k-points of its own for the field's response): 15 s on 4 vCPUs (AMD EPYC).", "pydefect, finite-size charge corrections, 17 runs: 2 s each on 4 vCPUs, summing to 34 s.", "Its runs, timed or not, include those on the perfect crystal, and the semilocal search for the defect's structures."]}}